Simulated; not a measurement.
{"formula": "Y2VZnN", "space_group": "P4/mmm", "property": "Bader charges", "method": {"name": "r²SCAN, with Bader's analysis of the density", "program": "our DFT code", "known_error": "In our tests on over 100 crystals, our DFT code's and VASP's mean charges of an element differed by 0.01 e in the median, and by about 0.3 e at most, in perchlorates, where our DFT code's match a calculation with all the electrons."}, "notes": ["A Bader charge is not an oxidation state: in a salt it's usually smaller, and in an alloy it also counts how the atoms share the space.", "Our own script averages the atoms' charges, and gives any maximum of the density on a bond between two like atoms of a non-metal or metalloid to those atoms.", "Electrons between the atoms, as in an electride, count as an atom's unless the density has a maximum there.", "The remaining notes are on the crystal's structure and ground state.", "r²SCAN can give a metal moments that are too large, or that the real one lacks, and can choose the wrong order."], "values": {"mean_charges_e": {"Y": 1.58, "V": 0.37, "Zn": -1.57, "N": -1.95}, "mean_basin_volumes_Å3": {"Y": 16.2, "V": 18.2, "Zn": 28.9, "N": 13.8}}, "structure": {"cell": {"a": 4.91, "c": 3.871}, "sites": [["Y", "2e", 0, 0.5, 0.5], ["V", "1a", 0, 0, 0], ["Zn", "1c", 0.5, 0.5, 0], ["N", "1b", 0, 0, 0.5]], "relaxed_in": "r²SCAN", "starting_structure": "a calculated one from the Alexandria database"}, "ground_state": {"method": "r²SCAN", "program": "our DFT code", "energy_above_hull_meV_per_atom": 60, "magnetic_order": "ferromagnetic"}, "run_times": {"this_property": ["Our DFT code, r²SCAN single point with Bader charges (5 atoms, 882 k-points, spin-polarised): 60 s on 4 vCPUs (Intel Xeon)."]}}